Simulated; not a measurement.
{"formula": "SrWON2", "space_group": "P1", "property": "point defect", "of": {"defect": "W vacancy", "site": ["W", "1a", 0.6352, 0.6164, 0.1075]}, "method": {"name": "HSE06 supercell at one k-point, with the atoms held where r²SCAN left them after a search in PBEsol, and corrected for its size", "program": "VASP 6.6.1, with our DFT code for the band gap and the permittivities, and pydefect 0.10.1 for the correction"}, "notes": ["Only the nearest neighbours are listed, so longer bonds may be left out.", "A shallow level's depth isn't the hybrid's own, since the model takes its mass and permittivity from the study in r²SCAN."], "caution": "Some of these results are doubtful; see the notes after them.", "values": {"host_band_gap_eV": 1.41, "stable_charges": [2, 1, 0], "transition_levels": [{"charges": "+2/+1", "above_valence_band_eV": 1.39, "below_conduction_band_eV": 0.02, "kind": "shallow donor"}, {"charges": "+1/0", "above_valence_band_eV": 1.41, "below_conduction_band_eV": 0.0, "kind": "shallow donor"}]}, "structure": {"cell": {"a": 5.613, "b": 5.664, "c": 9.802, "alpha": 74.53, "beta": 73.71, "gamma": 60.72}, "sites": [["Sr", "1a", 0, 0, 0], ["Sr", "1a", 0.2345, 0.2729, 0.2445], ["Sr", "1a", 0.4874, 0.5349, 0.4836], ["Sr", "1a", 0.7432, 0.7678, 0.7451], ["W", "1a", 0.1028, 0.1576, 0.6115], ["W", "1a", 0.386, 0.3946, 0.8575], ["W", "1a", 0.6352, 0.6164, 0.1075], ["W", "1a", 0.8409, 0.9211, 0.3731], ["O", "1a", 0.2469, 0.7507, 0.2658], ["O", "1a", 0.2693, 0.1867, 0.7797], ["O", "1a", 0.4949, 0.0039, 0.036], ["O", "1a", 0.773, 0.7159, 0.2675], ["N", "1a", 0.0091, 0.5044, 0.5214], ["N", "1a", 0.2609, 0.7146, 0.7431], ["N", "1a", 0.4762, 0.5272, 0.0013], ["N", "1a", 0.5114, 1.0057, 0.5053], ["N", "1a", 0.7396, 0.2472, 0.2466], ["N", "1a", 0.7596, 0.2258, 0.7665], ["N", "1a", 0.9836, 0.507, 1.0007], ["N", "1a", 0.9972, 0.029, 0.4967]], "relaxed_in": "r²SCAN", "starting_structure": "a calculated one from the Open Quantum Materials Database"}, "ground_state": {"method": "r²SCAN", "program": "our DFT code", "energy_above_hull_meV_per_atom": 0, "magnetic_order": "none"}, "notes_on_the_results": {"notes": ["Charges from +2 to −6 were calculated, in a supercell of 60 atoms whose images lie 9.7 Å apart. There, at one mean-value k-point, away from Γ, VASP relaxed 80 defect structures with PBEsol, and then, with r²SCAN, the best at each charge that the defect held. A relaxation stops, often at its first step in the second functional, once it is predicted to gain under 4 meV more in the first or 8 meV in the second, and that gain is counted. One that runs out of steps may have up to 50 meV left. The size correction (after Kumagai and Oba) uses a static permittivity of 26 to 74 by axis. Of three sites it is on the one that is lowest at a charge of −6, by 0.36 and 0.64 eV in PBEsol. Its other charges were started only there, and on another site its levels may differ. Of the four sites that W has, only three were calculated.", "VASP then ran HSE06 on six of the defect's structures and on the perfect cell, with the atoms held. Those are the states that were stable in r²SCAN or might become so, and the hybrid hasn't tested any other charge. The valence-band top is the perfect cell's highest level, moved by r²SCAN's step from its k-point to the true top, and the gap of 1.4 eV is HSE06's by our DFT code. These values leave out spin–orbit coupling, which narrows the ground state's gap by 0.02 eV.", "As the Fermi level rises through the gap, the defect's charge goes from +2 to +1, then 0. (+2/+1) is shallow: no deeper state of its electron was found, and a hydrogen-like model with a calculated band mass of 0.61 free-electron masses binds it by roughly 0.017 eV. (+1/0) is shallow: no deeper state of its electron was found, and a hydrogen-like model with a calculated band mass of 0.61 free-electron masses binds it by under 0.01 eV. No negative state was found to be stable in the gap (though the crossing (+2/−2) lies only 0.02 eV inside the conduction band).", "Counting from the valence-band top, the study from r²SCAN's energies, in the same gap, has (+2/−2) at 1.37 eV.", "At a charge of +2, one N atom nearby moves 2.2 Å, into the empty site, and then has 2 N at 1.16 to 1.19 Å.", "At a charge of 0, HSE06 leaves a force of 1.8 eV/Å, net of any in the perfect cell, on an atom of a localised state that misses being stable by 0.17 eV, so that state might gain up to some tenths of an eV by relaxing.", "At a charge of −4 at least one starting structure didn't settle, or rearranged the whole cell, and is left out. At a charge of −4 or above, the vacancy's holes can bond the anions around it in many ways. So further starting structures brought those anions together, or moved one towards the empty site. The most promising new structures, if any, were also relaxed in r²SCAN, and count where it finds them clearly lower. A still lower one isn't ruled out.", "The remaining notes are on the crystal's structure and ground state.", "At its size, the gap in r²SCAN is typically 20 to 40% too narrow, by our tests, and can be under half the real one."], "on_the_method": {"known_error": "This sort of defect wasn't checked systematically, but donors' levels deeper than 0.1 eV were 0.3 eV from measured ones on average, and anion vacancies' 0.5 eV."}}, "run_times": {"this_property": ["Our DFT code, r²SCAN single point (20 atoms, 32 k-points): 16 s on 4 vCPUs (AMD EPYC).", "Our DFT code, HSE06 single point with band energies (20 atoms, 75 k-points, bands at 1 k-point): 3.2 min on 32 vCPUs (AMD EPYC).", "Our DFT code, r²SCAN single point with band energies (20 atoms, 75 k-points, bands at 4 k-points): 12 s on 16 vCPUs (AMD EPYC).", "Our DFT code, r²SCAN DFPT Γ-point phonons, permittivity and Born charges with their ground state (20 atoms, 108 k-points, further k-points of its own for the field's response): 4.7 min on 16 vCPUs (AMD EPYC).", "pydefect, finite-size charge corrections, 81 runs: 2 to 4 s each on 4 vCPUs, summing to 3.2 min.", "Its runs, timed or not, include those on the perfect crystal, and the semilocal search for the defect's structures."]}}